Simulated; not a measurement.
{"reaction": "Pt(mmp)2 → Pt(mmp) + mmp", "what": "Loss of mmp from bis(1-methoxy-2-methyl-2-propoxo)platinum as a radical, in the gas", "ligands": {"mmp": "1-methoxy-2-methyl-2-propoxo"}, "about": "Each species is calculated as one uncharged molecule in vacuum, in its lowest form found, whatever its form in a real solid, liquid or vapour. Molecules are chosen to fill series, and some have never been made.", "series": ["Loss of mmp from M(mmp)2 as a radical, in the gas", "Loss of X from PtX2 as a radical, in the gas"], "method": {"program": "The DFT code, in Gaussian basis sets, with all electrons and scalar relativity (X2C).", "structures": "Shapes, conformers and spins were searched with the learned potential OrbMol-v2. The lowest few of each spin were then relaxed in PBE0-D3(BJ), which also gave the harmonic vibrations. That used x2c-TZVPPall on C and H, and the energies' basis on other atoms.", "energies": "Single points on those structures, each with a search for lower electronic states, in x2c-TZVPPall (quadruple zeta from K on) with added diffuse functions, and with no counterpoise correction. Open shells are unrestricted, and so is a singlet where that lowers it. Each species has the spin that is lowest in ωB97M-V, which is the main method. ωB97M(2) is a double hybrid. Its second-order term can fail badly for a partly filled d shell, above all in the first row.", "CCSD(T)": "On restricted Hartree–Fock orbitals, in x2c-TZVPPall, plus MP2's change on going to x2c-QZVPPall with added diffuse functions. Hf to Hg instead have cc-pwCVTZ-PP and cc-pwCVQZ-PP, with core potentials. The valence is correlated, with any shells just under it, and the rest is frozen. It isn't extrapolated to a complete basis.", "thermal_terms": "An ideal gas at 1 bar, of rigid rotors with PBE0-D3(BJ)'s unscaled harmonic vibrations. The entropy of modes under about 100 cm⁻¹ is damped by Grimme's formula. Only one conformer counts, so entropies and free energies of floppy molecules are rough. All the methods share these terms, and the spin–orbit shift.", "charges_and_bond_orders": "Intrinsic charges and spin populations come from the DFT code's own form of intrinsic atomic orbitals, and bond orders are Wiberg–Mayer indices in similar orbitals.", "spin_orbit_coupling": "Its shift is that of self-consistent two-component PBE0, in a triple-zeta basis with spin–orbit core potentials on heavy atoms. A light degenerate radical has its first-order lowering instead, and a free F, Cl or Br atom has its hydride's shift plus that lowering (an atom's from the DFT code's built-in PBE atom)."}, "check_against_measurements": "This reaction counts as unchecked, as the check had too few cases like it. On 30 measured transition metals' bond enthalpies (nearly all to F, Cl or methyl, and none of them to Zr or Hf), ωB97M-V is off by a mean of 18 kJ/mol (4.8%), and passes the marks that were set beforehand.", "check_of_the_search": "Of 139 random reactions that were searched again, with 2.5 times the effort and other random starts, 0 of 263 species and 2 of 32 saddles came out over 4 kJ/mol lower. The largest fall in a barrier was 41 kJ/mol (13%). The reaction enthalpies moved by a mean of 0.1 kJ/mol (0.04%). That leaves out 1 whose repeat hadn't ended.", "products_less_reactants": {"enthalpy_at_298_K_kJ_per_mol": {"ωB97M-V": 409.6, "PBE0-D3(BJ)": 390.1, "r²SCAN-D4": 388.4, "ωB97M(2)": 440.3, "CCSD(T)": 434.0}, "agreement": "The 5 values agree on its sign. They span 52 kJ/mol, or 13% of ωB97M-V's.", "its_parts_kJ_per_mol": {"ωB97M-V electronic energy": 427.0, "spin–orbit shift": -5.5, "PBE0-D3(BJ) zero-point energy": -14.9, "heating to 298 K": 3.0}, "PBE0-D3(BJ)_entropy_at_298_K_J_per_mol_K": 248, "ωB97M-V_Gibbs_energy_at_1_bar_kJ_per_mol": {"298 K": 336, "500 K": 284, "700 K": 234}, "D3(BJ)_dispersion's_part_of_PBE0's_value_kJ_per_mol": 21.9}, "the_broken_bond_in_PBE0-D3(BJ)": {"ligand": "mmp", "binds": "by 2 of its 2 possible donor atoms", "distances_Å": {"Pt–O": [1.997, 2.017]}, "sum_of_those_bonds'_orders": 0.87, "ligand's_intrinsic_charge_e": -0.38, "ligand's_Bader_charge_e": -0.45, "electronic_energy_to_part_the_unrelaxed_fragments_kJ_per_mol": 463, "their_relaxation_afterwards_kJ_per_mol": {"the rest": -30, "the ligand": -25}}, "ceilings_on_the_rate": {"method": "A rough ceiling, as no path was searched: the equilibrium constant, times the rate at which the two products would rejoin if every collision of hard spheres 5 Å across did so, and at most kT/h. A barrier to rejoining, a change of spin or the need to line up makes the real rate lower, perhaps by powers of ten. It's the forward rate alone, in the high-pressure limit, so a small molecule at a reactor's pressure can be far slower, and a surface far faster. The rates aren't checked against measurements, and an error of 10 kJ/mol changes one 8-fold at 300 °C. The methods share their entropies, whose error can be tenfold too, and isn't in the spread.", "200 °C": {"log10_of_the_rate_per_s": {"ωB97M-V": -22.5, "PBE0-D3(BJ)": -20.3, "r²SCAN-D4": -20.1, "ωB97M(2)": -25.9, "CCSD(T)": -25.2}, "spread_across_methods_in_powers_of_ten": 5.7, "in_ωB97M-V": {"set_by": "the products' parting", "ΔH_kJ_per_mol": 408, "log10_of_the_prefactor_of_exp(−ΔH/RT)_per_s": 22.6}}, "300 °C": {"log10_of_the_rate_per_s": {"ωB97M-V": -14.6, "PBE0-D3(BJ)": -12.8, "r²SCAN-D4": -12.7, "ωB97M(2)": -17.4, "CCSD(T)": -16.8}, "spread_across_methods_in_powers_of_ten": 4.7, "in_ωB97M-V": {"set_by": "the products' parting", "ΔH_kJ_per_mol": 407, "log10_of_the_prefactor_of_exp(−ΔH/RT)_per_s": 22.5}}, "400 °C": {"log10_of_the_rate_per_s": {"ωB97M-V": -9.1, "PBE0-D3(BJ)": -7.6, "r²SCAN-D4": -7.4, "ωB97M(2)": -11.5, "CCSD(T)": -11.0}, "spread_across_methods_in_powers_of_ten": 4.0, "in_ωB97M-V": {"set_by": "the products' parting", "ΔH_kJ_per_mol": 406, "log10_of_the_prefactor_of_exp(−ΔH/RT)_per_s": 22.4}}}, "species": [{"species": "Pt(mmp)2", "name": "bis(1-methoxy-2-methyl-2-propoxo)platinum", "formula": "C10H22O4Pt", "spin": "singlet", "spins_tried": ["singlet", "triplet"], "starts_relaxed": {"by the learned potential": 38, "by DFT, until clearly higher": 4}, "in_PBE0-D3(BJ)": {"bonds_to_the_centre": [{"ligand": "mmp", "count": 2, "binds": "by 2 of its 2 possible donor atoms", "distances_Å": {"Pt–O": [1.997, 2.017]}, "sum_of_those_bonds'_orders": 0.87, "ligand's_intrinsic_charge_e": -0.38}], "angles_degrees": {"O–Pt–O": [83, 97, 180]}, "centre's_charge_e": {"intrinsic": 0.77, "Bader": 0.9}, "dipole_moment_D": 0.01, "highest_filled_level_eV": -4.92, "orbital_gap_eV": 4.65, "zero_point_energy_kJ_per_mol": 839.9, "entropy_at_298_K_J_per_mol_K": 564, "strongest_harmonic_infrared_bands_[cm⁻¹,km/mol]": [[986, 255], [1113, 187], [1208, 161], [3041, 170], [3123, 157]], "atoms_Å": "Pt 0.000 0.000 0.000; O 1.922 -0.312 0.443; C 2.356 -1.532 -0.075; C 3.871 -1.492 -0.213; C 1.938 -2.697 0.825; C 1.747 -1.696 -1.462; O 0.324 -1.490 -1.320; C -0.392 -1.435 -2.550; H 4.273 -2.420 -0.625; H 4.169 -0.658 -0.851; H 4.309 -1.336 0.773; H 2.360 -2.543 1.819; H 0.851 -2.734 0.920; H 2.291 -3.659 0.442; H 2.136 -0.927 -2.136; H 1.894 -2.690 -1.895; H -0.312 -2.407 -3.041; H 0.020 -0.651 -3.190; H -1.423 -1.202 -2.298; O -1.922 0.311 -0.443; C -2.357 1.532 0.074; C -3.872 1.490 0.211; C -1.939 2.696 -0.827; C -1.748 1.697 1.461; O -0.325 1.491 1.319; C 0.390 1.436 2.550; H -4.275 2.418 0.623; H -4.170 0.656 0.849; H -4.310 1.333 -0.775; H -2.293 3.657 -0.445; H -0.853 2.734 -0.921; H -2.361 2.541 -1.821; H -2.138 0.928 2.136; H -1.895 2.691 1.892; H -0.023 0.654 3.191; H 0.311 2.409 3.039; H 1.421 1.202 2.298"}}, {"species": "Pt(mmp)", "name": "(1-methoxy-2-methyl-2-propoxo)platinum", "formula": "C5H11O2Pt", "spin": "doublet", "⟨S²⟩_in_ωB97M-V": 0.754, "spins_tried": ["doublet", "quartet"], "starts_relaxed": {"by the learned potential": 30, "by DFT, until clearly higher": 2}, "in_PBE0-D3(BJ)": {"bonds_to_the_centre": [{"ligand": "mmp", "count": 1, "binds": "by 2 of its 2 possible donor atoms", "distances_Å": {"Pt–O": [1.935, 2.314]}, "sum_of_those_bonds'_orders": 1.03, "ligand's_intrinsic_charge_e": -0.34}], "angles_degrees": {"O–Pt–O": [81]}, "centre's_charge_e": {"intrinsic": 0.34, "Bader": 0.37}, "centre's_intrinsic_spin_population": 0.85, "dipole_moment_D": 3.71, "highest_filled_level_eV": -5.73, "orbital_gap_eV": 3.45, "zero_point_energy_kJ_per_mol": 416.5, "entropy_at_298_K_J_per_mol_K": 430, "strongest_harmonic_infrared_bands_[cm⁻¹,km/mol]": [[667, 39], [973, 72], [1142, 108], [1202, 74], [3023, 87]], "atoms_Å": "Pt 0.000 0.000 0.000; O -1.016 0.115 1.643; C -2.293 0.665 1.443; C -2.816 1.044 2.821; C -3.230 -0.334 0.769; C -2.164 1.934 0.608; O -1.549 1.599 -0.634; C -1.146 2.731 -1.372; H -3.812 1.487 2.758; H -2.139 1.749 3.304; H -2.873 0.148 3.440; H -2.855 -0.603 -0.220; H -3.280 -1.240 1.373; H -4.239 0.073 0.664; H -3.140 2.387 0.403; H -1.530 2.652 1.141; H -0.705 2.373 -2.301; H -0.408 3.318 -0.818; H -2.013 3.358 -1.601"}}, {"species": "mmp", "name": "1-methoxy-2-methyl-2-propoxyl radical", "formula": "C5H11O2", "smiles": "COCC(C)(C)[O]", "spin": "doublet", "⟨S²⟩_in_ωB97M-V": 0.755}], "run_times": ["search over shapes, conformers and spins, with the learned potential OrbMol-v2, 3 runs (18 to 37 atoms): 52 to 232 s each on 4 vCPUs (AMD EPYC, Intel Xeon).", "PBE0-D3(BJ) relaxations and vibrations, in the DFT code (37 atoms): 1,509 s on 16 vCPUs (Intel Xeon).", "single points in four functionals, with PBE0's charges and bond orders, in the DFT code (37 atoms): 897 s on 16 vCPUs (AMD EPYC).", "PBE0-D3(BJ) relaxations and vibrations, in the DFT code, 2 runs (18 to 19 atoms): 111 to 790 s each on 8 vCPUs (AMD EPYC).", "single points in four functionals, with PBE0's charges and bond orders, in the DFT code, 2 runs (18 to 19 atoms): 78 to 629 s each on 8 vCPUs (AMD EPYC).", "PBE0 single points without and with spin–orbit coupling, in the DFT code (37 atoms): 61 s on 16 vCPUs (AMD EPYC).", "CCSD(T) in a triple-zeta basis, and MP2 in a quadruple-zeta one, in the DFT code, 2 runs (19 to 37 atoms): 95 to 160 s each on one H200.", "PBE0 single points without and with spin–orbit coupling, in the DFT code (19 atoms): 182 s on 8 vCPUs (AMD EPYC).", "PBE0 single points without and with spin–orbit coupling, in the DFT code (18 atoms): 130 s on 4 vCPUs (AMD EPYC).", "CCSD(T) in a triple-zeta basis, and MP2 in a quadruple-zeta one, in the DFT code (18 atoms): 1,728 s on 16 vCPUs (AMD EPYC).", "PBE0-D3(BJ) single points of the two unrelaxed fragments, in the DFT code (19 atoms): 35 s on 16 vCPUs (AMD EPYC)."]}